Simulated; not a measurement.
{"formula": "Nb3InC", "space_group": "Cmcm", "property": "electric field gradients and quadrupole couplings", "method": {"name": "r²SCAN", "program": "dft", "known_error": "In our tests on 74 crystals, 83 quadrupole couplings of various elements lay typically 10% from the measured ones, and within 25% four times in five, though small ones can be far off."}, "notes": ["The gradients are for atoms at rest. Vzz is the tensor's principal value of largest size. A coupling is the size of eQVzz/h, for the isotope's tabulated quadrupole moment Q (Stone, IAEA, INDC(NDS)-0833, 2021). A site's number counts its element's sites in the structure's order.", "Spin–orbit coupling is left out, which can move the gradients at and beside In. In our tests it moved some heavy elements' by next to nothing, and Bi's in Bi₂Se₃ by over half."], "caution": "Some of these results are doubtful; see the notes after them.", "structure": {"cell": {"a": 3.215, "b": 11.51, "c": 8.847}, "sites": [["Nb", "4c", 0, 0.031, 0.25], ["Nb", "8f", 0, 0.3784, 0.0331], ["In", "4c", 0, 0.746, 0.25], ["C", "4a", 0, 0, 0]], "relaxed_in": "r²SCAN", "starting_structure": "a calculated one from the Alexandria database"}, "values": {"sites": {"Nb1": {"Vzz_1e21_V_per_m2": 14.4, "asymmetry": 0.73, "isotope": "93Nb", "quadrupole_coupling_size_MHz": 111, "highest_NQR_line_MHz": 17.7}, "Nb2": {"Vzz_1e21_V_per_m2": 8.69, "asymmetry": 0.08, "isotope": "93Nb", "quadrupole_coupling_size_MHz": 67.2, "highest_NQR_line_MHz": 11.2}, "In": {"Vzz_1e21_V_per_m2": 14.4, "asymmetry": 0.51, "Vzz_axis": "along a (towards a neighbouring In)", "isotope": "115In", "quadrupole_coupling_size_MHz": 269, "highest_NQR_line_MHz": 43.9}, "C": {"Vzz_1e21_V_per_m2": 0.61, "asymmetry": 0.44}}}, "ground_state": {"method": "r²SCAN", "program": "dft", "energy_above_hull_meV_per_atom": 57, "magnetic_order": "none"}, "notes_on_the_results": {"notes": ["By Löwdin's projections, In's p orbital along the axis of Vzz holds 0.70 electrons, and the two across it 0.91 each on average. These counts move charge from anions to cations, so they compare only between sites with like neighbours, and to about 0.03 electron. In our tests such counts followed large changes of a gradient, but not always those of about 10%.", "At Nb1, Nb2 and C, a coarser mesh of k-points may change the gradient by up to a quarter, or by 0.04 × 10²¹ V/m² where it is small."]}, "run_times": {"this_property": ["r²SCAN single point with electric field gradients, 2 runs (10 atoms): 12 s (1,176 k-points) and 19 s (2,430 k-points) on 16 vCPUs (AMD EPYC).", "r²SCAN single point (10 atoms, 600 k-points): 31 s on 4 vCPUs (AMD EPYC).", "Together these used 10 vCPU-minutes."]}}